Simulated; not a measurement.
{"step": "cyclo[C(CH2)CHCHCHCH]* → cyclo[C(CH)CHCHCHCH]* + H*", "face": "Rh(111)", "about": "Part of a network of reactions for the thermal atomic layer deposition of Rh on itself. The slab was cut from the crystal at rev-vdW-DF2's lattice (a = 3.811 Å), and is 6.6 Å thick, with its lowest 50% of atoms held. In rev-vdW-DF2's tests of this slab with Cl, CO and an adatom, a finer k-mesh than the energies' moved an energy of adsorption by up to 0.01 eV (0.6%), a wider cell (where the site was the same) by 0.04 eV (2.1%), and more held layers by 0.06 eV (3.0%), where the percentages are of those energies' mean size. The clean slab has no moment in rev-vdW-DF2, but r²SCAN+rVV10 has a magnetic state that is 3 meV an atom lower, which isn't used.", "method": "Plane-wave PAW DFT in our DFT code. rev-vdW-DF2 made the structures and vibrations, from starts that learned potentials proposed, and r²SCAN+rVV10, optB88-vdW and RPBE are single points on those structures. optB88-vdW is close kin to rev-vdW-DF2, so their agreement shows little, and RPBE has no dispersion, so it binds large fragments too weakly. A star marks what is adsorbed. Each fragment is alone in its cell on a clean face, where a film that grows is crowded and rough. Energies are electronic, with no zero-point energy unless they say so. The slab is Rh64, with its lowest 32 atoms held, in a cell of 1.01 nm² by 22.5 Å, with a dipole correction. Its k-mesh is 2×2 shifted for structures and 3×3 shifted for energies, which are extrapolated from a Gaussian smearing of 0.2 eV. Each energy had a search for lower electronic states. rev-vdW-DF2's also tested for a magnet, and the other methods have spin only where it found one. Wavenumbers are with the slab held still, so by the reduced mass the stretch of a bond to one of its atoms is too low, by up to about half where that atom is much the lighter. Reactants and products are each at their lowest found, and apart, from runs that aren't among those timed here. Free molecules and solids were relaxed in rev-vdW-DF2 too, in cells and meshes of their own, and each method has one cutoff for them and the slab. Atoms count as bonded within 1.22 times the sum of their covalent radii plus 0.1 Å, and hollows of different stacking aren't told apart.", "search": "The learned potential PET-MAD began 18 scans and 40 guesses with the bonds half made, and refined the lowest, which it also tried at 24 other places. Another learned potential climbed from 32 copies of the lowest tops. DFT tried 2 of the lowest paths, and a lower one may exist. Moves between sites and conformers are taken to be faster than the step. One calculator jumped between all these structures, which is the likely cause of any warning on its trajectory's energy.", "known_errors": ["Against 15 barriers of small molecules on Ru, Rh, Ir and NiAl, derived from measurements (three are those of functionals that match molecular beams, one of them RPBE), the mean absolute error was 0.41 eV (46% of the mean size) in rev-vdW-DF2, 0.50 (55%) in r²SCAN+rVV10, 0.35 (39%) in optB88-vdW and 0.16 (18%) in RPBE. On average rev-vdW-DF2 put the 7 from the gas 0.56 eV (77%) too low, the 5 splittings on the surface 0.29 eV (31%) too low and the 3 recombinations 0.28 eV (22%) too high. In rev-vdW-DF2, 29 differences between them of over 0.2 eV (0.87 on average) were 58% off, and 86% had the right sign. So rev-vdW-DF2 missed our pass mark (0.2 eV and 25%, with differences under 50% off and 85% right in sign). RPBE met it. Trends between faces are barely tested. No measured case had a halogen, a precursor or a large ligand, or was on Mo or a silicide.", "A random 162 steps were searched again on PET-MAD alone, about three times as hard and from another seed. In rev-vdW-DF2 its top was over 0.1 eV lower (about 14% of a typical barrier) in 24, and that much higher in 11. Only 10 of the lower ones were converged saddles that lead to the products, and those were at most 0.5 eV lower.", "As a test of the program alone, VASP made r²SCAN+rVV10 single points on the same structures for 1099 steps of smaller fragments without spin. Its barriers differed from our DFT code's by a mean 0.004 eV (0.6% of their mean size), and by at most 0.03."], "outcome": "The top is a saddle that was converged on DFT's forces, with a negative curvature along its mode. DFT relaxations from its two sides gave the structures before and after it. Those could stop at 0.05 eV/Å, so either may be a shelf and no true minimum.", "top_above_the_reactants_eV": {"rev-vdW-DF2": 0.96, "r²SCAN+rVV10": 0.96, "optB88-vdW": 1.08, "RPBE": 1.08, "range": "0.12 eV, 12% of their mean size (0.12 eV without RPBE)"}, "top_above_the_free_molecule_eV": {"rev-vdW-DF2": -2.73, "r²SCAN+rVV10": -3.23, "optB88-vdW": -2.45, "RPBE": -0.84, "range": "2.39 eV, 103% of their mean size (0.78 eV without RPBE)", "signs": "agree"}, "reaction_energy_eV": {"rev-vdW-DF2": 0.47, "r²SCAN+rVV10": 0.44, "optB88-vdW": 0.59, "RPBE": 0.59, "range": "0.15 eV, 29% of their mean size (0.15 eV without RPBE)", "signs": "agree"}, "rates": {"about": "By transition-state theory, at kT/h over the highest in free energy of the top and the two sides, with no tunnelling, diffusion or count of equivalent paths. Where two fragments meet, a constant is per site, and is to be multiplied by both coverages. The adsorbate's atoms vibrate harmonically on a rigid slab, with imaginary modes and those under 50 cm⁻¹ raised to that, which understates the entropy of what is loosely bound.", "°C": [200, 300, 400], "forward": {"rev-vdW-DF2_zero_point_change_to_the_top_eV": -0.17, "rev-vdW-DF2_prefactor_over_the_top_at_300_°C_per_s": "5.0e+12", "log10_rate_constant_per_s": {"rev-vdW-DF2": [4.2, 5.7, 6.8], "r²SCAN+rVV10": [4.2, 5.7, 6.8], "optB88-vdW": [2.9, 4.7, 5.9], "RPBE": [2.9, 4.7, 5.9], "range": [1.3, 1.0, 0.9], "range_without_RPBE": [1.3, 1.0, 0.9]}}, "backward": {"rev-vdW-DF2_zero_point_change_to_the_top_eV": 0.0, "rev-vdW-DF2_prefactor_over_the_top_at_300_°C_per_s": "1.1e+13", "log10_rate_constant_per_s": {"rev-vdW-DF2": [7.7, 8.7, 9.4], "r²SCAN+rVV10": [7.4, 8.4, 9.1], "optB88-vdW": [7.8, 8.8, 9.4], "RPBE": [7.7, 8.7, 9.4], "range": [0.4, 0.4, 0.3], "range_without_RPBE": [0.4, 0.4, 0.3]}}, "from_the_gas": {"about": "Of an ideal gas that is trapped at every collision, and then either leaves or takes this step, on 15 sites a nm².", "collisions_per_site_and_s_at_10_Pa": [9100.0, 8300.0, 7700.0], "log10_chance_per_collision": {"rev-vdW-DF2": [0.0, 0.0, 0.0], "r²SCAN+rVV10": [0.0, 0.0, 0.0], "optB88-vdW": [0.0, 0.0, 0.0], "RPBE": [0.0, 0.0, 0.0], "range": [0.0, 0.0, 0.0], "range_without_RPBE": [0.0, 0.0, 0.0]}}}, "in_rev-vdW-DF2": {"apart": {"cyclo[C(CH2)CHCHCHCH]*": "C to 1 Rh (×5)", "cyclo[C(CH)CHCHCHCH]*": "C to 2 Rh; C to 1 Rh (×5)", "H*": "H to 3 Rh"}, "along_the_path": {"before": {"eV_against_the_top_on_the_structures_mesh": -0.96, "parting_C1–H3_Å": 1.1, "bonded": "C to 1 Rh (×5)"}, "top": {"eV_against_the_top_on_the_structures_mesh": 0.0, "parting_C1–H3_Å": 1.65, "bonded": "C to 2 Rh; H to 1 Rh; C to 1 Rh (×5)"}, "after": {"eV_against_the_top_on_the_structures_mesh": -0.47, "parting_C1–H3_Å": 2.88, "bonded": "C to 2 Rh; H to 2 Rh; C to 1 Rh (×5)"}}, "at_the_top": {"bonds_to_the_slab_Å": {"C1–Rh(s)": [2.08, 2.1], "H3–Rh(s)": [1.62], "C4–Rh(s)": [2.26], "C5–Rh(s)": [2.16], "C7–Rh(s)": [2.24], "C9–Rh(s)": [2.17], "C11–Rh(s)": [2.12]}, "own_bonds_Å": {"C1–C4": 1.47, "C4–C5": 1.49, "C5–C7": 1.43, "C7–C9": 1.47, "C4–C11": 1.45, "C9–C11": 1.49}, "bader_charge_e": -0.28, "bader_charges_e": {"C1": -0.19, "C4": -0.07, "C5": -0.09, "C7": -0.08, "C9": -0.08, "C11": -0.09}, "work_function_eV": {"clean": 5.43, "with_it": 4.46}, "d_band_centre_of_the_bonded_atoms_when_clean_eV": -1.77, "largest_move_of_a_slab_atom_Å": 0.24, "wavenumbers_cm-1": "802i 111 151 206 309 366 378 389 487 544 582 605 631 743 768 777 794 817 863 880 929 965 1023 1069 1158 1164 1247 1263 1324 1347 1868 2979 3040 3069 3077 3103", "structure_Å": "C1 0.00 0.00 1.72; H2 -0.16 -0.78 2.48; H3 1.64 0.04 1.82; C4 -0.56 1.34 1.99; C5 -2.02 1.52 2.15; H6 -2.67 0.74 2.54; C7 -2.29 2.93 2.22; H8 -3.20 3.36 2.64; C9 -1.02 3.67 2.14; H10 -0.88 4.58 2.74; C11 0.05 2.65 2.06; H12 1.06 2.83 2.44; Rh(s) -1.22 -0.29 0.05; Rh(s) 1.45 -0.21 0.24; Rh(s) 0.13 2.16 0.00; Rh(s) -2.62 2.12 0.16; Rh(s) -1.21 4.46 0.13"}}, "notes": ["No barrier was sought between the gas and its adsorbed state."], "run_times": ["a search for a fragment's poses with the learned potential PET-MAD (76 atoms): 724 s on 16 vCPUs (Intel Xeon).", "a search for a step's saddles with the learned potential PET-MAD (76 atoms): 580 s on 16 vCPUs (Intel Xeon).", "rev-vdW-DF2 search for a saddle and its ends in our DFT code, with the learned potential PET-MAD choosing the steps (76 atoms): 643 s on 16 vCPUs (AMD EPYC).", "rev-vdW-DF2 relaxation of a slab in our DFT code (64 atoms): 27 s on 16 vCPUs (AMD EPYC).", "rev-vdW-DF2 single point on a slab in our DFT code, with a search for lower electronic states, 3 runs (64 to 76 atoms): 21 to 823 s each on 16 vCPUs (AMD EPYC, Intel Xeon).", "r²SCAN+rVV10 single point on a slab in our DFT code, with a search for lower electronic states, 2 runs (64 to 76 atoms): 103 to 121 s each on 16 vCPUs (AMD EPYC).", "optB88-vdW single point on a slab in our DFT code, with a search for lower electronic states, 2 runs (64 to 76 atoms): 43 to 51 s each on 16 vCPUs (AMD EPYC).", "RPBE single point on a slab in our DFT code, with a search for lower electronic states, 2 runs (64 to 76 atoms): 26 to 110 s each on 16 vCPUs (AMD EPYC, Intel Xeon).", "searches for saddles and their ends with a learned potential, and not DFT (76 atoms): 17 s on one shared H100.", "rev-vdW-DF2 force constants of an adsorbate by finite differences in our DFT code, 2 runs (76 atoms): 491 to 1,043 s each on 16 vCPUs (AMD EPYC, Intel Xeon)."]}